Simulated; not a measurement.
{"formula": "Nb2Ni3Ga", "space_group": "Fmmm", "property": "relaxed structure and formation energy", "method": {"name": "r²SCAN", "program": "dft", "known_error": "On alloys and other crystals with few anions or none in our tests, it missed measured formation enthalpies by 0.05 eV per atom and volumes by 1.5% on average. Its competing phases and elements may have used any of our builds. Put on one zero, their energies agreed within 0.13 meV per atom in nine of ten, but about one magnetic run in fifty ended in another state."}, "notes": ["A learned potential took the relaxation's first steps, and DFT finished it. No distortion of lower symmetry was looked for, except any that an order of spins or orbitals brings, so the crystal may be unstable against one.", "The hull is built from a list of measured and predicted phases of these elements, in the same method. Most of those were relaxed by a learned potential and then loosely by DFT, which in a few left the potential's cell as it was.", "In our tests the cohesive energies of 22 transition metals missed by 0.4 eV per atom on average, and a compound carries its elements' errors in proportion.", "The states at the Fermi level are averaged over about 0.1 eV.", "A label such as Nb1 counts that element's sites, in the structure's order.", "The formation energy is relative to bcc Nb, ferromagnetic fcc Ni and α-Ga."], "values": {"formation_energy_eV_per_atom": -0.3, "energy_above_hull_meV_per_atom": 56, "cohesive_energy_eV_per_atom": 5.24, "band_gap_eV": 0.0, "states_at_fermi_level_per_eV_per_atom": 0.56, "unenhanced_sommerfeld_coefficient_mJ_per_K2_per_mol_of_atoms": 1.32, "density_g_per_cm3": 8.95, "volume_Å3_per_atom": 13.35, "magnetic_order": "none", "dimensions_of_bonding": 3, "is_polar": false, "nearest_neighbours_Å": {"Ni–Ga": 2.4, "Nb–Nb": 2.56}, "neighbours": {"Nb1": "2 Nb at 2.62 Å, 8 Ni at 2.75 Å and 4 Ga at 2.76 Å", "Nb2": "2 Nb at 2.56 and 2.68 Å, 2 Ga at 2.76 Å and 10 Ni at 2.76 Å", "Ni1": "3 Ga (1 at 2.42 and 2 at 2.62 Å), 2 Ni at 2.45 Å and 6 Nb (4 at 2.75 and 2 at 2.76 Å)", "Ni2": "1 Ga at 2.40 Å, 4 Ni (1 at 2.44, 1 at 2.45 and 2 at 2.62 Å) and 6 Nb (2 at 2.75 and 4 at 2.76 Å)", "Ga": "5 Ni (2 at 2.40, 1 at 2.42 and 2 at 2.62 Å) and 6 Nb at 2.76 Å"}, "shortest_distances_of_other_pairs_Å": {"Ga–Ga": 3.6}, "lowest_mixture_of_other_formulas": [{"formula": "NbNi3", "space_group": "Pmmn", "share_of_atoms": 0.533, "formation_energy_eV_per_atom": -0.281, "structure_is_from": "the Materials Project"}, {"formula": "NbNiGa", "space_group": "F-43m", "share_of_atoms": 0.3, "formation_energy_eV_per_atom": -0.438, "structure_is_from": "Alexandria"}, {"formula": "Nb3Ga2", "space_group": "P4/mbm", "share_of_atoms": 0.167, "formation_energy_eV_per_atom": -0.449, "structure_is_from": "the Materials Project"}], "energy_above_that_mixture_meV_per_atom": 56}, "structure": {"cell": {"a": 5.238, "b": 8.404, "c": 14.556}, "sites": [["Nb", "8f", 0.25, 0.25, 0.25], ["Nb", "8g", 0.2442, 0, 0], ["Ni", "8i", 0, 0, 0.1683], ["Ni", "16m", 0, 0.2484, 0.4161], ["Ga", "8i", 0, 0, 0.3346]], "relaxed_in": "r²SCAN", "before_relaxation": {"source": "a calculated one from the Alexandria database", "space_group": "Fmmm", "cell": {"a": 5.324, "b": 8.47, "c": 14.674}, "sites": [["Nb", "8f", 0.25, 0.25, 0.25], ["Nb", "8g", 0.2448, 0, 0], ["Ni", "8i", 0, 0, 0.1681], ["Ni", "16m", 0, 0.2486, 0.4163], ["Ga", "8i", 0, 0, 0.3344]]}}, "notes_on_the_results": {"notes": ["Another structure of this formula, one from the Materials Project in space group P6_3/mmc, lies 33 meV per atom below the crystal. That structure has a formation energy of −0.334 eV per atom and 13.3 Å³ per atom, and is listed with 12 atoms in its primitive cell. On its own mesh of k-points, that structure's gap is zero in r²SCAN.", "No lower state came from starting with parallel or opposed spins."]}, "run_times": {"relaxation_and_ground_state": ["The learned potential PET-OMat, first guess at the structure, which DFT may not use (12 atoms): 8 s on 4 vCPUs (AMD EPYC).", "r²SCAN single point, 8 runs (12 atoms): from 16 s (245 k-points, light settings) to 67 s (245 k-points, spin-polarised, light settings) on 4 vCPUs (Intel Xeon), summing to 5.3 min.", "r²SCAN single point, 4 runs: from 15 s (12 atoms, 600 k-points) to 43 s (24 atoms, 120 k-points, spin-polarised, light settings) on 16 vCPUs (Intel Xeon), summing to 95 s.", "r²SCAN relaxation (12 atoms, 240 k-points, 6 steps): 15 s on 16 vCPUs (Intel Xeon).", "r²SCAN single point with band energies (12 atoms, 288 k-points, bands at 229 k-points): 15 s on 16 vCPUs (Intel Xeon).", "Together these used 55 vCPU-minutes."]}}